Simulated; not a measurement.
{"formula": "Mg2Rh5Si2As", "space_group": "P4/mbm", "property": "relaxed structure and formation energy", "method": {"name": "r²SCAN", "program": "dft", "known_error": "On alloys and other crystals with few anions or none in our tests, it missed measured formation enthalpies by 0.05 eV per atom and volumes by 1.5% on average. Its competing phases and elements may have used any of our builds. Put on one zero, their energies agreed within 0.13 meV per atom in nine of ten, but about one magnetic run in fifty ended in another state."}, "notes": ["A learned potential took the relaxation's first steps, and DFT finished it. No distortion of lower symmetry was looked for, except any that an order of spins or orbitals brings, so the crystal may be unstable against one.", "The hull is built from a list of measured and predicted phases of these elements, in the same method. Most of those were relaxed by a learned potential and then loosely by DFT, which in a few left the potential's cell as it was.", "In our tests the cohesive energies of 22 transition metals missed by 0.4 eV per atom on average, and a compound carries its elements' errors in proportion.", "The states at the Fermi level are averaged over about 0.1 eV.", "A label such as Rh1 counts that element's sites, in the structure's order.", "Our list of phases has no other structure of this formula, so none was compared."], "values": {"formation_energy_eV_per_atom": -0.71, "energy_above_hull_meV_per_atom": 82, "cohesive_energy_eV_per_atom": 4.99, "band_gap_eV": 0.0, "states_at_fermi_level_per_eV_per_atom": 0.21, "unenhanced_sommerfeld_coefficient_mJ_per_K2_per_mol_of_atoms": 0.49, "density_g_per_cm3": 7.85, "volume_Å3_per_atom": 14.69, "magnetic_order": "none", "dimensions_of_bonding": 3, "is_polar": false, "nearest_neighbours_Å": {"Rh–Si": 2.34, "Rh–As": 2.64, "Mg–Si": 2.66}, "neighbours": {"Mg": "3 Si (1 at 2.66 and 2 at 2.83 Å), 10 Rh (2 at 2.81, 4 at 2.93 and 4 at 3.08 Å) and 2 Mg at 3.34 Å", "Rh1": "4 Si at 2.39 Å, 4 Mg at 2.81 Å and 4 Rh at 2.86 Å", "Rh2": "2 Si at 2.34 Å (91° apart), 2 As at 2.64 Å, 4 Rh (1 at 2.86, 2 at 2.89 and 1 at 2.92 Å) and 4 Mg (2 at 2.93 and 2 at 3.08 Å)", "Si": "6 Rh (4 at 2.34 and 2 at 2.39 Å) and 3 Mg (1 at 2.66 and 2 at 2.83 Å)", "As": "8 Rh at 2.64 Å [AsRh₈ cube]"}, "shortest_distances_of_other_pairs_Å": {"Si–Si": 3.34}, "lowest_mixture_of_other_formulas": [{"formula": "MgRh4Si2", "space_group": "Pnma", "share_of_atoms": 0.666, "formation_energy_eV_per_atom": -0.825, "structure_is_by_analogy": true}, {"formula": "Mg4Rh7As6", "space_group": "Im-3m", "share_of_atoms": 0.219, "formation_energy_eV_per_atom": -0.699, "structure_is_from": "the Materials Project"}, {"formula": "Mg2Rh3Si", "space_group": "Cmmm", "share_of_atoms": 0.058, "formation_energy_eV_per_atom": -0.768, "structure_is_from": "Alexandria"}, {"formula": "Mg3As2", "space_group": "Ia-3", "share_of_atoms": 0.057, "formation_energy_eV_per_atom": -0.794, "structure_is_from": "the Materials Project"}], "energy_above_that_mixture_meV_per_atom": 82}, "structure": {"cell": {"a": 9.373, "c": 3.344}, "sites": [["Mg", "4g", 0.1705, 0.6705, 0], ["Rh", "2c", 0, 0.5, 0.5], ["Rh", "8j", 0.075, 0.2047, 0.5], ["Si", "4g", 0.3712, 0.8712, 0], ["As", "2a", 0, 0, 0]], "relaxed_in": "r²SCAN", "before_relaxation": {"source": "a calculated one from the Alexandria database", "space_group": "P4/mbm", "cell": {"a": 9.483, "c": 3.35}, "sites": [["Mg", "4g", 0.1708, 0.6708, 0], ["Rh", "2c", 0, 0.5, 0.5], ["Rh", "8j", 0.075, 0.2048, 0.5], ["Si", "4g", 0.3712, 0.8712, 0], ["As", "2a", 0, 0, 0]]}}, "notes_on_the_results": {"notes": ["The formation energy is relative to hcp Mg, fcc Rh, diamond Si and black As (not its usual form).", "No lower state came from starting with parallel spins.", "Its electrons could fill whole bands, but these overlap the next by at least 1.33 eV."]}, "run_times": {"relaxation_and_ground_state": ["The learned potential PET-MAD, first guess at the structure, which DFT may not use (20 atoms): 17 s on 4 vCPUs (AMD EPYC).", "r²SCAN single point, 4 runs (20 atoms): from 19 s (108 k-points, light settings) to 63 s (108 k-points, spin-polarised, light settings) on 4 vCPUs (Intel Xeon), summing to 2.5 min.", "r²SCAN single point (20 atoms, 288 k-points): 26 s on 16 vCPUs (Intel Xeon).", "r²SCAN relaxation (20 atoms, 126 k-points, 6 steps): 10 s on 16 vCPUs (AMD EPYC).", "r²SCAN single point with band energies (20 atoms, 144 k-points, bands at 108 k-points): 25 s on 16 vCPUs (Intel Xeon).", "Together these used 27 vCPU-minutes."]}}